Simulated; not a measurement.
{"material": "amorphous SiO₂/largely crystalline HfO₂ with an oxide layer of 75% Tl and 25% La", "family": "dipole layers between amorphous silica and largely crystalline hafnia", "design": {"dopant": "Tl", "codopant": "La", "share": 25}, "added_cations_1e14_per_cm2": {"La": 1.81, "Tl": 5.44}, "method": "Learned potentials made this structure. NEP89 quenched the two films, and PET-MAD relaxed them, and then, with every mass set to 25 u, melted the middle of the stack at 5000 K, held it at 3200 K for 4.5 ps, cooled it to 1400 K in 9 ps and then to 100 K, and relaxed it. r²SCAN at 500 eV (PAW, Γ point, dipole correction) then relaxed it for up to 12 steps, towards 0.12 eV/Å. Atoms tagged 0 stayed where the potentials put them, and those tagged 2 moved as one body. The undoped stacks' and crystalline oxides' values were calculated beforehand in the DFT code, with the same PAW files. A threshold shift is the vacuum step of a blank, which is the same stack with a layer of HfO₂, less this stack's.", "check_against_measurements": "This method missed its check: for six elements, differences between mean shifts were 0.32 V off, where 0.25 was allowed and predicting no change gives 0.44. That supports a large change's direction, and not its size. The other quantities are unchecked. No measured shift was compared for Tl.", "limits": "There is no silicon channel, gate metal or fixed charge, and the layer was put at the interface by hand. The potentials have no explicit long-range electrostatics. PET-MAD's energies favour large dipoles more than r²SCAN's do, so it probably exaggerates differences between layers. The slab's free faces can set its gap. The melt's height is fixed by an assumed volume for each oxide, which the added thickness mostly repeats.", "note": "This is one small glass. Its step scatters from glass to glass by 0.6 to 1.2 V, depending on the layer, so only the mean of many is a prediction. A state's shares are as the DFT code divides it among the atoms, and another division would give other shares.", "zero_of_the_shifts": "The blank only adds HfO₂ to HfO₂, which should shift nothing, yet its vacuum step lies 0.26 ± 0.05 V from that of the stack with no layer, for an unknown cause. So the zero of these shifts is unsure by about that much, and those from the blank were mostly more negative than the measured ones.", "threshold_shift_of_all_cells_V": {"mean": -1.09, "standard_error": 0.087, "cells": 125, "mean_from_the_stack_with_no_layer": -0.82}, "r2SCAN": {"vacuum_step_hafnia_less_silica_eV": -2.087, "slab_gap_eV": 2.806, "highest_filled_state_shares": {"O": 0.89, "Si": 0.04, "Hf": 0.0, "Tl": 0.08, "La": 0.0}, "lowest_empty_state_shares": {"O": 0.32, "Si": 0.03, "Hf": 0.1, "Tl": 0.53, "La": 0.01}, "threshold_shift_V": 0.792, "largest_force_left_eV_per_angstrom": 0.088, "dopants": {"La": {"effective_coordination_number": 5.46, "oxygen_bond_angstrom": 2.445, "share_of_its_oxygens_on_Si": 0.58, "share_of_its_oxygens_on_Hf": 0.58}, "Tl": {"effective_coordination_number": 3.17, "oxygen_bond_angstrom": 2.559, "share_of_its_oxygens_on_Si": 0.84, "share_of_its_oxygens_on_Hf": 0.26}}, "Si_O_Si_bridges": 39, "oxygens_on_one_Si": 19, "O_O_bonds": 0}, "structure_from_the_learned_potentials": {"cell_angstrom": [10.5, 10.5, 29.0], "elements": "O O Si O O O O Si O O O Si O O O Si O Si Si O O O O O O O Si O Si Si O O O Si O O Si O Si O Si O O O O Si O O Si O Si O O O O Si O O Si O O Si Si O O Si Si O Si Si O O O O Hf O O O O O O O O O Hf Hf O Hf Hf O O Hf O Hf O O O Hf O Hf Hf O O O O O O Hf Hf O O O Hf Hf O O Hf O Hf O O Hf O O O Hf O O O O Hf Hf O Hf O O O Hf O O O O Hf Hf Tl O Tl Tl Tl La La O O Tl Tl O O O", "tags": "10001001100001100100101100100110101011111001100111110011100001001111001122121112221222121112211211212121222122111212121122221221111222112111212111111111111111", "positions_angstrom": [[5.301, 0.998, 9.348], [10.329, 9.98, 5.352], [3.38, 1.358, 6.055], [6.757, 5.049, 8.249], [0.667, 9.286, 9.878], [6.169, 8.656, 5.552], [4.841, 9.188, 7.734], [8.195, 5.794, 10.897], [1.856, 5.836, 16.678], [3.032, 5.545, 5.127], [8.821, 7.913, 5.428], [7.364, 7.682, 6.095], [7.902, 3.769, 6.28], [8.071, 7.122, 9.987], [0.739, 0.757, 11.469], [0.332, 0.782, 6.17], [10.494, 8.426, 7.46], [4.104, 2.088, 9.067], [10.331, 9.633, 8.55], [9.469, 2.91, 8.276], [5.74, 6.008, 13.235], [4.723, 3.605, 8.876], [3.821, 4.42, 12.2], [3.769, 9.567, 10.149], [10.488, 4.592, 6.572], [1.016, 7.548, 5.161], [0.556, 4.778, 10.634], [3.54, 8.05, 5.789], [9.413, 3.357, 6.716], [3.41, 3.383, 13.404], [2.669, 2.066, 12.698], [0.295, 0.471, 7.774], [0.845, 3.29, 11.201], [10.304, 8.426, 5.83], [8.428, 6.488, 12.357], [1.853, 0.997, 5.735], [0.234, 6.221, 16.589], [6.989, 4.664, 10.708], [1.785, 2.003, 11.331], [5.04, 4.448, 18.314], [0.422, 9.641, 11.466], [9.912, 2.078, 5.848], [6.963, 6.157, 5.792], [4.914, 5.841, 10.388], [1.11, 4.862, 9.118], [3.625, 4.202, 5.893], [1.872, 6.428, 7.292], [1.506, 8.924, 12.394], [7.682, 8.438, 9.152], [6.384, 9.14, 9.789], [5.796, 4.733, 9.534], [9.383, 9.149, 11.816], [3.558, 1.579, 7.662], [3.666, 2.724, 5.204], [3.75, 7.156, 12.408], [5.034, 9.86, 9.234], [2.886, 1.99, 10.13], [4.324, 0.111, 5.588], [2.386, 6.914, 5.809], [5.187, 4.408, 6.261], [7.48, 7.823, 7.695], [8.605, 8.08, 12.862], [4.714, 9.126, 6.133], [2.556, 3.998, 7.117], [0.196, 7.81, 16.766], [4.603, 5.831, 12.042], [6.429, 3.498, 18.894], [1.114, 5.918, 11.602], [6.7, 4.818, 6.638], [1.29, 4.928, 7.528], [9.448, 4.875, 10.55], [8.775, 9.638, 9.02], [6.419, 5.666, 23.809], [1.169, 8.42, 22.048], [1.426, 3.867, 16.064], [1.16, 5.693, 21.857], [10.208, 2.926, 16.482], [10.091, 5.458, 17.879], [7.696, 2.303, 18.898], [4.673, 8.422, 22.036], [4.671, 0.447, 21.851], [6.419, 0.416, 23.804], [3.551, 7.927, 15.013], [2.916, 5.668, 23.802], [9.921, 9.54, 22.346], [8.167, 1.703, 23.441], [3.03, 4.496, 20.202], [8.168, 6.952, 23.438], [1.207, 0.372, 19.738], [4.678, 2.914, 14.216], [5.259, 2.207, 19.026], [4.669, 1.705, 23.435], [4.667, 3.171, 22.046], [4.591, 0.31, 19.691], [7.682, 4.482, 18.152], [9.918, 8.105, 23.873], [6.498, 4.406, 20.277], [8.249, 0.546, 19.734], [6.416, 8.108, 23.86], [4.594, 6.017, 19.621], [4.668, 6.957, 23.43], [10.41, 5.48, 15.206], [6.416, 2.857, 23.87], [2.827, 1.511, 19.365], [1.164, 3.168, 22.045], [9.916, 5.663, 23.809], [8.175, 8.417, 22.048], [9.8, 8.538, 18.481], [9.914, 4.287, 22.338], [9.915, 2.855, 23.866], [4.773, 7.049, 17.871], [9.77, 4.446, 20.177], [8.188, 5.946, 19.612], [2.915, 4.288, 22.338], [9.87, 9.761, 20.229], [2.922, 8.107, 23.859], [5.373, 7.775, 14.16], [9.922, 0.415, 23.817], [9.596, 3.348, 18.317], [2.646, 6.824, 19.322], [2.916, 2.856, 23.865], [2.922, 9.54, 22.334], [8.174, 0.441, 21.86], [4.67, 5.692, 21.853], [10.074, 7.055, 19.834], [1.167, 1.704, 23.437], [2.923, 0.416, 23.802], [2.975, 2.779, 16.656], [4.858, 9.71, 18.066], [6.463, 10.086, 20.197], [3.352, 3.218, 18.55], [6.419, 4.289, 22.34], [8.165, 3.164, 22.046], [1.166, 6.954, 23.437], [10.126, 1.635, 19.315], [8.19, 7.301, 18.053], [8.166, 5.692, 21.856], [1.112, 5.56, 19.67], [2.204, 4.134, 14.237], [2.943, 9.703, 20.251], [1.164, 0.445, 21.856], [1.04, 9.675, 18.2], [6.425, 9.54, 22.335], [6.358, 8.255, 17.911], [4.575, 1.066, 15.47], [6.399, 7.022, 19.788], [7.873, 4.993, 14.866], [8.469, 2.087, 10.098], [8.443, 9.954, 15.216], [1.503, 6.902, 13.589], [2.874, 8.195, 17.266], [1.333, 3.829, 18.446], [6.342, 8.07, 15.898], [2.63, 7.381, 9.746], [3.872, 9.809, 12.39], [9.592, 8.013, 14.123], [7.088, 8.606, 13.217], [8.206, 9.826, 18.147]]}, "structure_after_r2SCAN": {"cell_angstrom": [10.5, 10.5, 29.0], "elements": "O O Si O O O O Si O O O Si O O O Si O Si Si O O O O O O O Si O Si Si O O O Si O O Si O Si O Si O O O O Si O O Si O Si O O O O Si O O Si O O Si Si O O Si Si O Si Si O O O O Hf O O O O O O O O O Hf Hf O Hf Hf O O Hf O Hf O O O Hf O Hf Hf O O O O O O Hf Hf O O O Hf Hf O O Hf O Hf O O Hf O O O Hf O O O O Hf Hf O Hf O O O Hf O O O O Hf Hf Tl O Tl Tl Tl La La O O Tl Tl O O O", "tags": "10001001100001100100101100100110101011111001100111110011100001001111001122121112221222121112211211212121222122111212121122221221111222112111212111111111111111", "positions_angstrom": [[5.338, 0.985, 9.324], [10.329, 9.98, 5.352], [3.38, 1.358, 6.055], [6.757, 5.049, 8.249], [0.702, 9.246, 9.853], [6.169, 8.656, 5.552], [4.841, 9.188, 7.734], [8.248, 5.734, 10.861], [2.22, 5.292, 16.716], [3.032, 5.545, 5.127], [8.821, 7.913, 5.428], [7.364, 7.682, 6.095], [7.902, 3.769, 6.28], [8.107, 7.082, 9.983], [0.798, 0.682, 11.472], [0.332, 0.782, 6.17], [10.494, 8.426, 7.46], [4.138, 2.072, 9.048], [10.331, 9.633, 8.55], [9.469, 2.91, 8.276], [5.914, 5.823, 13.153], [4.723, 3.605, 8.876], [4.014, 4.238, 12.086], [3.814, 9.567, 10.188], [10.488, 4.592, 6.572], [1.016, 7.548, 5.161], [0.611, 4.697, 10.638], [3.54, 8.05, 5.789], [9.413, 3.357, 6.716], [3.711, 3.132, 13.26], [2.826, 1.889, 12.6], [0.295, 0.471, 7.774], [0.901, 3.212, 11.224], [10.304, 8.426, 5.83], [8.527, 6.397, 12.33], [1.853, 0.997, 5.735], [0.607, 5.669, 16.546], [7.038, 4.603, 10.68], [1.848, 1.918, 11.298], [5.49, 3.826, 18.199], [0.528, 9.559, 11.458], [9.912, 2.078, 5.848], [6.963, 6.157, 5.792], [4.987, 5.84, 10.364], [1.151, 4.824, 9.123], [3.625, 4.202, 5.893], [1.872, 6.428, 7.292], [1.628, 8.838, 12.367], [7.697, 8.408, 9.158], [6.394, 9.095, 9.799], [5.825, 4.701, 9.525], [9.506, 9.056, 11.866], [3.558, 1.579, 7.662], [3.666, 2.724, 5.204], [3.856, 6.984, 12.467], [5.057, 9.844, 9.236], [2.89, 1.959, 10.065], [4.324, 0.111, 5.588], [2.386, 6.914, 5.809], [5.187, 4.408, 6.261], [7.48, 7.823, 7.695], [8.769, 7.955, 12.885], [4.714, 9.126, 6.133], [2.556, 3.998, 7.117], [0.585, 7.262, 16.692], [4.717, 5.699, 12.013], [6.86, 2.884, 18.802], [1.184, 5.81, 11.628], [6.7, 4.818, 6.638], [1.29, 4.928, 7.528], [9.504, 4.811, 10.531], [8.788, 9.619, 9.055], [6.861, 5.037, 23.721], [1.611, 7.791, 21.96], [1.863, 3.35, 16.002], [1.603, 5.064, 21.769], [10.661, 2.348, 16.393], [10.468, 4.864, 17.816], [8.117, 1.683, 18.791], [5.115, 7.793, 21.948], [5.114, -0.182, 21.763], [6.862, -0.213, 23.716], [3.859, 7.717, 15.086], [3.359, 5.039, 23.714], [10.364, 8.911, 22.258], [8.61, 1.074, 23.353], [3.481, 3.84, 20.114], [8.61, 6.323, 23.35], [1.635, -0.209, 19.658], [5.057, 2.591, 13.882], [5.682, 1.608, 18.991], [5.111, 1.076, 23.347], [5.11, 2.542, 21.958], [5.026, -0.293, 19.598], [8.113, 3.874, 18.074], [10.361, 7.476, 23.785], [6.919, 3.776, 20.193], [8.683, -0.05, 19.646], [6.859, 7.478, 23.772], [5.052, 5.378, 19.558], [5.111, 6.328, 23.342], [10.762, 5.033, 15.128], [6.859, 2.228, 23.782], [3.257, 0.869, 19.177], [1.607, 2.539, 21.957], [10.358, 5.034, 23.721], [8.617, 7.788, 21.96], [10.212, 7.95, 18.412], [10.356, 3.658, 22.25], [10.358, 2.226, 23.778], [5.191, 6.454, 17.85], [10.218, 3.826, 20.092], [8.641, 5.332, 19.522], [3.358, 3.659, 22.25], [10.294, 9.156, 20.151], [3.364, 7.478, 23.771], [5.64, 7.519, 14.182], [10.364, -0.214, 23.729], [10.023, 2.742, 18.214], [3.105, 6.202, 19.349], [3.358, 2.227, 23.777], [3.364, 8.91, 22.246], [8.617, -0.188, 21.772], [5.112, 5.063, 21.765], [10.525, 6.452, 19.752], [1.609, 1.074, 23.349], [3.366, -0.214, 23.714], [3.444, 2.281, 16.524], [5.28, 9.131, 17.969], [6.904, 9.45, 20.092], [3.785, 2.61, 18.448], [6.861, 3.659, 22.252], [8.608, 2.535, 21.958], [1.608, 6.325, 23.349], [10.547, 1.033, 19.238], [8.606, 6.724, 18.002], [8.608, 5.062, 21.768], [1.553, 4.959, 19.578], [2.63, 3.846, 14.245], [3.378, 9.102, 20.158], [1.606, -0.184, 21.768], [1.442, 9.104, 18.134], [6.868, 8.911, 22.247], [6.766, 7.659, 17.861], [5.453, 0.99, 15.361], [6.842, 6.388, 19.733], [8.18, 4.791, 14.707], [8.517, 2.039, 10.095], [8.961, 9.82, 15.292], [1.641, 6.8, 13.583], [3.276, 7.66, 17.313], [1.767, 3.23, 18.356], [6.706, 7.489, 15.866], [2.71, 7.36, 9.744], [4.032, 9.733, 12.444], [9.808, 7.782, 14.103], [7.278, 8.493, 13.312], [8.659, 9.269, 18.035]]}, "run_times": ["melt and quench of 2 cells with the learned potential PET-MAD, 64 runs (158 atoms): 2,806 to 4,915 s each on 4 vCPUs (AMD EPYC, Intel Xeon).", "r²SCAN relaxation, 125 runs (158 atoms): 82 to 870 s each on 16 vCPUs (AMD EPYC, Intel Xeon).", "HSE06 single point, 4 runs (158 atoms): 416 to 994 s each on 16 vCPUs (AMD EPYC, Intel Xeon)."]}